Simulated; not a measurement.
{"formula": "MnP3O9", "space_group": "P-1", "property": "magnetic ordering temperature, exchange couplings and magnons", "method": {"name": "r²SCAN+U (U = 1.7 eV on Mn) fit to collinear orders' energies, with a classical Monte Carlo", "program": "The DFT code and UppASD 6.0.2", "known_error": "On oxides and fluorides with a U it was mostly too low, and came within a quarter of the measured ordering temperature for 7 of 9 in our first test but only 1 of 11 in a second, where it gave 0.1 to 2 times the measured one, and it was far too high for a ferromagnetic iodide."}, "notes": ["These values belong to the calculated collinear order, which may well not be the real one, and another order would have others.", "The couplings are from the energies of collinear orders, with the relaxed crystal held. 21 runs were made, in cells of up to 52 atoms. The k-meshes have 18 to 36 points.", "The model leaves out anisotropy, which can hold a collinear order against a small gain.", "The Curie–Weiss temperature is much rougher than an ordering temperature, and can have the wrong sign where couplings compete.", "A coupling's neighbours are the number of such pairs that an atom of its first site has, on average.", "With the same couplings, quantum spins S would have mean-field and Curie–Weiss temperatures (S + 1)/S times as large as these classical ones.", "With a U the couplings and magnons may still be too strong. Classical spins order too low, which can hide that in the temperature.", "The remaining notes are on the crystal's structure and ground state.", "In our tests on oxides, the gap in r²SCAN with a U missed measured ones by 0.5 eV on average, and was about as often too wide as too narrow.", "r²SCAN+U can choose the wrong magnetic order, or give one to a crystal that really has none."], "caution": "Some of these results are doubtful; see the notes after them.", "values": {"neel_temperature_K": null, "mean_field_temperature_K": null, "curie_weiss_temperature_K": -16, "model_keeps_the_order": false, "magnon_bandwidth_meV": null, "mean_spins_with_what_they_induce_μB": {"Mn": 4.0}, "chief_couplings": [{"pair": "Mn–Mn", "distance_Å": 3.72, "neighbours": 1, "spins": "opposed", "J_meV": -1.68}, {"pair": "Mn–Mn", "distance_Å": 5.25, "neighbours": 1, "spins": "opposed", "J_meV": -0.62}, {"pair": "Mn–Mn", "distance_Å": 5.29, "neighbours": 1, "spins": "opposed", "J_meV": -1.35}, {"pair": "Mn–Mn", "distance_Å": 5.97, "neighbours": 1, "spins": "opposed", "J_meV": 0.02}, {"pair": "Mn–Mn", "distance_Å": 6.7, "neighbours": 2, "spins": "parallel", "J_meV": -0.01}, {"pair": "Mn–Mn", "distance_Å": 7.0, "neighbours": 2, "spins": "parallel", "J_meV": -0.26}, {"pair": "Mn–Mn", "distance_Å": 7.1, "neighbours": 1, "spins": "opposed", "J_meV": -0.08}, {"pair": "Mn–Mn", "distance_Å": 7.17, "neighbours": 2, "spins": "parallel", "J_meV": 0.07}]}, "structure": {"cell": {"a": 6.699, "b": 6.995, "c": 7.173, "alpha": 95.05, "beta": 102.7, "gamma": 92.82}, "sites": [["Mn", "2i", 0.1028, 0.1694, 0.352], ["P", "2i", 0.0963, 0.6649, 0.3007], ["P", "2i", 0.2159, 0.1351, 0.9487], ["P", "2i", 0.4613, 0.3088, 0.7137], ["O", "2i", 0.0629, 0.2993, 0.8936], ["O", "2i", 0.0594, 0.8128, 0.4552], ["O", "2i", 0.0834, 0.4589, 0.3245], ["O", "2i", 0.1341, 0.9456, 0.8357], ["O", "2i", 0.2612, 0.1336, 0.1627], ["O", "2i", 0.35, 0.1754, 0.5394], ["O", "2i", 0.303, 0.7386, 0.254], ["O", "2i", 0.4209, 0.2047, 0.8978], ["O", "2i", 0.4261, 0.5126, 0.7278]], "relaxed_in": "r²SCAN+U (U = 1.7 eV on Mn)", "starting_structure": "a calculated one from the Materials Project"}, "ground_state": {"method": "r²SCAN+U", "program": "dft", "energy_above_hull_meV_per_atom": 53, "magnetic_order": "antiferromagnetic"}, "notes_on_the_results": {"notes": ["They are fitted to E = −Σ J e·e over pairs of unit vectors, so a positive J favours parallel spins. There are 9 couplings, out to 7.2 Å, which take in those of longer bonds. Of the couplings, 1 is too small to tell from none, and taken as none. The fit misses the energies by 0.01 meV per spin, where those energies span 3.7 meV per spin.", "All of one atom's couplings add up to: Mn +3.32 meV. In such a sum each counts as positive where it favours this order. In the model, parallel spins lie 3.7 meV per spin above this order, with the structure held.", "Cooled in UppASD, the model ends in another collinear order, 0.03 meV per spin below this order. That gain is 1.9% of the cooled state's energy. In that state the Mn–Mn pairs at 5.97 Å that are opposed in this order have a mean cosine of +1.00, and the Mn–Mn pairs at 6.70 Å that are parallel in this order have a mean cosine of −1.00.", "In a classical Monte Carlo (UppASD) the cooled state orders at 5.1 K, against 13 K in mean field. Since that state isn't the collinear order that was calculated, neither of its temperatures is given as a value.", "The remaining notes are on the crystal's structure and ground state.", "The crystal's relaxation moved far from the starting structure.", "The crystal lies 53 meV per atom above another structure of this formula, one from the Materials Project in space group Pccn."]}, "run_times": {"this_property": ["r²SCAN+U single point, 21 runs (spin-polarised): from 7 s (52 atoms, 18 k-points) to 45 s (52 atoms, 3×3×3 k-mesh) on 16 vCPUs, summing to 7.4 min.", "UppASD, classical Heisenberg Monte Carlo temperature scan with the model's ground state (2 spins and 11 couplings per cell, supercells of some thousands of spins): 26 s on 16 vCPUs (AMD EPYC).", "Together these used 2.1 vCPU-hours."]}}